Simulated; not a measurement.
{"formula": "CeCo3B2", "space_group": "P6/mmm", "property": "relaxed structure and ground state", "method": {"name": "optB88-vdW", "program": "VASP 6.6.1", "in_general": "The crystal is relaxed with density functional theory in VASP, a plane-wave PAW code, using optB88-vdW, a nonlocal van der Waals functional, with spin. DFT starts from a learned potential's guess (PET-MAD or PET-OMat) where that lies near the starting structure, and from the starting structure too where the guess goes far. A few collinear magnetic orders are tried wherever a moment survives, and the relaxation keeps the starting symmetry unless such an order lowers it. All this is at 0 K, for perfectly ordered crystals, without zero-point energy, spin–orbit coupling or a Hubbard U. VASP gives the energies, forces and stresses, and our own optimiser moves the atoms and the cell, with the stress corrected for the finite cutoff."}, "notes": ["Ce's 4f electrons are in the valence. Functionals often place such levels poorly, and we haven't tested optB88-vdW on them."], "values": {"volume_Å3_per_atom": 11.09, "density_g_per_cm3": 8.45, "formation_energy_eV_per_atom": -0.485, "band_gap_eV": 0.0, "magnetic_order": "none"}, "structure": {"cell": {"a": 5.045, "c": 3.019}, "sites": [["Ce", "1a", 0, 0, 0], ["Co", "3g", 0.5, 0, 0.5], ["B", "2c", "1/3", "2/3", 0]], "relaxed_in": "optB88-vdW", "starting_structure": "a measured one from the Crystallography Open Database", "before_relaxation": {"space_group": "P6/mmm", "cell": {"a": 5.061, "c": 3.038}, "sites": [["Ce", "1a", 0, 0, 0], ["Co", "3g", 0.5, 0, 0.5], ["B", "2c", "1/3", "2/3", 0]]}}, "measured": ["Measured at an unlisted temperature: a = 5.061 Å and c = 3.038 Å (Monatshefte für Chemie 104, 1623, 1973; COD 1510931). The relaxed volume is 1.2% smaller."], "notes_on_the_results": {"notes": ["Relaxed CeCo₃B₂: space group P6/mmm, 6 atoms in the primitive cell, 11.09 Å³ per atom, 8.45 g/cm³", "Neighbours: Ce has 6 B at 2.91 Å, 12 Co at 2.94 Å and 2 Ce at 3.02 Å. Co has 4 B at 2.10 Å, 4 Co at 2.52 Å and 4 Ce at 2.94 Å. B has 6 Co at 2.10 Å and 3 Ce at 2.91 Å [BCo₆Ce₃ tricapped trigonal prism].", "Formation energy: −0.485 eV per atom, from fcc Ce (space group Fm-3m), ferromagnetic hcp Co (space group P6_3/mmc) and α-rhombohedral B (space group R-3m).", "Magnetism: no moments. No lower state came from starting with parallel or opposed spins.", "Band gap (optB88-vdW): none, so it is a metal. The density of states at the Fermi level, averaged over about 0.1 eV, is 0.50 per eV per atom."]}, "run_times": {"this_calculation": ["VASP, optB88-vdW single point, 17 runs: from 43 s (6 atoms, 539 k-points, light settings) to 67 min (12 atoms, 288 k-points, spin-polarised, light settings) on 16 vCPUs, summing to 2.9 h.", "The learned potential PET-OMat, finite-difference Hessian to precondition DFT's relaxation, 2 runs (6 atoms): 8 to 10 s each on 4 vCPUs (Intel Xeon).", "VASP, optB88-vdW relaxation, 2 runs (6 atoms, 3 steps): 4.8 min (360 k-points) and 9.8 min (832 k-points) on 16 vCPUs.", "VASP, optB88-vdW single point with band energies (6 atoms, 832 k-points, bands at 168 k-points): 3.4 min on 16 vCPUs (AMD EPYC).", "Together these used 51 vCPU-hours."]}}